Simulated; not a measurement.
{"formula": "Ni3CuC", "space_group": "Pm-3m", "property": "orbital make-up of the electronic states", "method": {"name": "r²SCAN, with Löwdin's projections of the states", "program": "our DFT code", "known_error": "In our tests on 61 crystals, our DFT code and VASP agreed within 0.05 eV on a centre and 1 point on a share nine times in ten, but another choice of orbitals often changes a share by 10 to 60% of itself, and typically moves a centre by 0.1 eV, or by 0.3 for an early metal's d and 0.7 for a metal's p."}, "notes": ["Our DFT code projects the states on free atoms' orbitals, made orthogonal by Löwdin's method, and our own script averages over energy, so counts and shares are approximate.", "A shell's centre is the mean energy of the middle 80% of its filled states, over all its element's atoms, and its marks are the means around their 10% and 90% points. Its count includes its share of the bonds, so a formally empty shell has one too.", "Energies are from the Fermi level, and states are counted down to −12 eV, or −17 for C 2p. A shell may have gaps between its marks, so its centre is a mean and needn't be a level. Weight in a distant band can pull a mark far out, and the centre too.", "Densities of states are of both spins, and are converged to about 5%, except beside narrow peaks and in dips. Those at the Fermi level are averaged over about 0.1 eV, so beside a steep edge they take in its tail.", "The rest of the states lies in shells that aren't named, such as most elements' outer s, or in no orbital, as between the atoms. Most metals' empty p shells aren't projected on, so their neighbours' counts and shares take in part of that weight."], "caution": "The crystal's structure or ground state is in some doubt; see the notes after the results.", "values": {"filled_shells": {"Ni 3d": {"electrons_per_atom": 8.7, "centre_eV": -2.07, "lower_mark_eV": -4.5, "upper_mark_eV": -0.6}, "Cu 3d": {"electrons_per_atom": 9.8, "centre_eV": -2.12, "lower_mark_eV": -3.4, "upper_mark_eV": -0.9}, "C 2p": {"electrons_per_atom": 3.5, "centre_eV": -5.89, "lower_mark_eV": -7.4, "upper_mark_eV": -2.6}}, "states_at_the_fermi_level_per_eV_per_atom": 0.56, "mean_states_per_eV_per_atom_in_ranges_from_the_fermi_level": {"−1.5 to 0 eV": 1.78, "−0.3 to 0 eV": 0.69, "0 to 0.3 eV": 0.5, "0 to 1.5 eV": 0.4}, "shares_at_the_fermi_level_percent": {"Ni 3d": 67, "C 2p": 16, "Cu 3d": 3, "the rest": 13}, "states_at_the_fermi_level_per_eV_per_atom_of_its_element": {"Ni 3d": 0.63, "Cu 3d": 0.095, "C 2p": 0.45}}, "structure": {"cell": {"a": 3.71}, "sites": [["Ni", "3c", 0, 0.5, 0.5], ["Cu", "1a", 0, 0, 0], ["C", "1b", 0.5, 0.5, 0.5]], "relaxed_in": "r²SCAN", "starting_structure": "a calculated one from the Alexandria database"}, "ground_state": {"method": "r²SCAN", "program": "our DFT code", "energy_above_hull_meV_per_atom": 120, "magnetic_order": "ferromagnetic"}, "notes_on_the_results": {"notes": ["Within 1.5 eV of the Fermi level the density of states, per eV and atom and averaged over about 0.1 eV, is highest (2.51) at −1.25 eV. Within 1.5 eV of the Fermi level it is lowest (0.19) at the upper end of that range.", "The remaining notes are on the crystal's structure and ground state.", "DFT often gives a metal weak moments that the real one lacks, so this one's may not be real."]}, "run_times": {"this_property": ["Our DFT code, r²SCAN single point with density of states (5 atoms, 10×10×10 k-mesh, 18×18×18 k-mesh for the density of states, spin-polarised): 44 s on 4 vCPUs (Intel Xeon)."]}}